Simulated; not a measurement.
{"conductor": "CoSi2 (fluorite)", "boundary": "Σ9 (221)[1-10] symmetric tilt boundary", "disorientation_deg": 38.9, "guest": "W in place of Si", "series": ["The resistance that guests add to the Σ9 (221)[1-10] symmetric tilt boundary of CoSi2 (fluorite)", "The resistance that W adds to conductors' grain boundaries"], "method": "Landauer transmission at zero bias between two semi-infinite perfect crystals, from plane-wave PAW DFT in our DFT code, in r²SCAN, PBEsol and LAK (the meta-GGA of Lebeda, Aschebrock and Kümmel), all on one structure. The junction's potential comes from a slab of 166 atoms, with about 15 Å or more of each crystal, k-points that span 38 Å or more, a Gaussian smearing of 0.1 eV and no search for lower electronic states. Each crystal's potential comes from a bulk run of its own. The plane waves fade out smoothly around 510 eV in r²SCAN, 390 eV in PBEsol and 570 eV in LAK. The conductance per area, G, is averaged over the electrons' energies at 300 K, with the atoms at rest, and is summed over 432 inequivalent k-points in r²SCAN, which the program refined. With G₁ and G₂ the perfect crystals' ballistic conductances, the specific resistance is 1/G − (1/G₁ + 1/G₂)/2, a formula that takes the arriving electrons' directions to be randomised. 1 fΩ m² is 10⁻¹⁵ Ω m². Those sizes and methods are of the cell with 2.36 guests per nm². The clean boundary has the same cutoffs, in its own repeat.", "structure_found_by": "The clean boundary is flat, ordered and at 0 K. 718 trials on interatomic potentials, ranked by the learned potential PET-MAD, proposed its forms, at the crystal's own composition. r²SCAN relaxed the best in a periodic bicrystal, whose boundaries are about 12 Å apart, and this is the lowest that ended soundly, or the simplest that ties with it. It was then set between two perfect crystals at r²SCAN's lattice, which were held at the offset of that bicrystal's grains, and r²SCAN relaxed the 19 Å between them again, in a slab with about 7 Å or more of each. At 0.79 guests per nm², a learned potential proposed the guest's sites, r²SCAN relaxed 6 of them, and the lowest sound one was taken. Each denser cell starts from that site in a smaller repeat, with no new search, so it needn't be the lowest form at its coverage, and whether it would form wasn't calculated. Every cell was relaxed as a bicrystal with guests at one of its two boundaries, whose grains could part and slide, and then between perfect crystals as the clean one was. The guests are an ordered array, and not a random one. The dilute guest had no moment over 0.1 μB, so no cell has spin.", "tests": "On 15 ordered grain boundaries in 11 conductors, 25 Å of each crystal in the slab changed the resistance by at most 0.5%. Relaxing a region about 10 Å thicker around each of those boundaries changed its resistance by at most 2%. As a second code, SIESTA with TBtrans repeated 200 of our smaller ordered boundaries in PBEsol, on the same structures and by the same formula. Of those, 95 had a guest, and 183 were drawn at random. It gave no result on 2 more. Our DFT code's whole resistance differed from SIESTA's by a median 1.3%, and by at most 20%. In seven null tests, in which the guest was the host's own atom in a shaken supercell, the resistance came within 1.5% of the clean boundary's, and our margin for a real change is twice that. Without the refined run, what the guests add in the main method moved by a median 0.2% of the clean boundary's resistance, and by at most 3%, in 51 cells of 19 cases. A null test at copper's coherent twin was then 3.6% off, so without that run the margin is 7% at a boundary that reflects under a tenth.", "lab_check": "We found no usable measurement of what a known amount of an impurity adds to a boundary's resistance. On elemental metals' clean boundaries this method missed its lab check, as in earlier studies, since real polycrystals resisted up to several times as much.", "the_dilute_site": {"about": "In r²SCAN, PBEsol and RPBE, on r²SCAN's structures, scaled to each method's lattice, at a fixed length and at 0 K. A negative energy favours the boundary over the guest's lowest such site in the bulk. In 20 tests, twice the area moved such an energy by about 0.04 eV on average (3 to 6% of the mean size), and by 0.2 eV at most. The lab check above isn't of these energies.", "sort": "in place of Si", "distance_from_the_boundary's_plane_A": 0.86, "segregation_energy_eV": {"r²SCAN": -0.86, "PBEsol": -1.06, "RPBE": -0.88}}, "by_coverage": [{"guests_per_nm2": 0.79, "guests'_spacing_along_their_rows_and_between_those_A": [11.3, 11.2], "doubts": ["Some of these results are doubtful; see the notes after them."], "results": {"r²SCAN": {"specific_resistance_fOhm_m2": 2.58, "conductance_per_fOhm_m2": 0.2622, "perfect_crystal's_ballistic_conductance_per_fOhm_m2": 0.812, "percent_of_channels_reflected": 67.7, "program's_estimate_of_the_k_sum's_error_in_the_conductance_percent": 0.6}, "PBEsol": {"specific_resistance_fOhm_m2": 2.47, "conductance_per_fOhm_m2": 0.2708, "perfect_crystal's_ballistic_conductance_per_fOhm_m2": 0.819, "percent_of_channels_reflected": 66.9, "program's_estimate_of_the_k_sum's_error_in_the_conductance_percent": 0.8}, "LAK": {"specific_resistance_fOhm_m2": 2.65, "conductance_per_fOhm_m2": 0.2569, "perfect_crystal's_ballistic_conductance_per_fOhm_m2": 0.806, "percent_of_channels_reflected": 68.1, "program's_estimate_of_the_k_sum's_error_in_the_conductance_percent": 0.5}}, "clean_boundary's_specific_resistance_fOhm_m2": {"r²SCAN": 1.98, "PBEsol": 1.9, "LAK": 2.05}, "added_resistance_fOhm_m2": {"r²SCAN": 0.6, "PBEsol": 0.58, "LAK": 0.6}, "added_as_percent_of_the_clean": {"r²SCAN": 30, "PBEsol": 30, "LAK": 29}, "agreement": "All 3 methods with a value have it raise the resistance, by 29% to 30%.", "in_r²SCAN": {"guest's_neighbours_within_1.25_times_its_shortest_bonds_A": {"Si": [2.45, 2.47, 2.54, 2.56, 2.57, 2.59, 2.8, 2.84, 2.95], "Co": [2.64, 2.76, 2.77, 2.84, 2.86, 2.89, 2.9]}, "widening_over_the_clean_boundary_A": -0.04, "grains'_slide_from_the_start_A": 0.13, "largest_change_in_a_distance_under_3.5_A_from_the_start_A": 0.06, "guest's_Bader_charge_e": 0.48}, "notes_on_the_results": {"doubts": ["In r²SCAN and PBEsol and LAK this cell or the clean one lacks the second, refined self-consistent run, so their difference is less sure."]}}, {"guests_per_nm2": 2.36, "guests'_spacing_along_their_rows_and_between_those_A": [3.8, 11.3], "doubts": ["Some of these results are doubtful; see the notes after them."], "results": {"r²SCAN": {"specific_resistance_fOhm_m2": 2.91, "conductance_per_fOhm_m2": 0.2417, "perfect_crystal's_ballistic_conductance_per_fOhm_m2": 0.812, "percent_of_channels_reflected": 70.2, "program's_estimate_of_the_k_sum's_error_in_the_conductance_percent": 0.6}, "PBEsol": {"specific_resistance_fOhm_m2": 2.74, "conductance_per_fOhm_m2": 0.2524, "perfect_crystal's_ballistic_conductance_per_fOhm_m2": 0.82, "percent_of_channels_reflected": 69.2, "program's_estimate_of_the_k_sum's_error_in_the_conductance_percent": 0.5}, "LAK": {"specific_resistance_fOhm_m2": 3.03, "conductance_per_fOhm_m2": 0.234, "perfect_crystal's_ballistic_conductance_per_fOhm_m2": 0.806, "percent_of_channels_reflected": 71.0, "program's_estimate_of_the_k_sum's_error_in_the_conductance_percent": 0.6}}, "clean_boundary's_specific_resistance_fOhm_m2": {"r²SCAN": 1.98, "PBEsol": 1.9, "LAK": 2.05}, "added_resistance_fOhm_m2": {"r²SCAN": 0.92, "PBEsol": 0.85, "LAK": 0.98}, "added_as_percent_of_the_clean": {"r²SCAN": 47, "PBEsol": 45, "LAK": 48}, "agreement": "All 3 methods with a value have it raise the resistance, by 45% to 48%.", "in_r²SCAN": {"guest's_neighbours_within_1.25_times_its_shortest_bonds_A": {"Si": [2.54, 2.54, 2.54, 2.54, 2.58, 2.61, 2.85, 2.96], "Co": [2.58, 2.8, 2.82, 2.82, 2.87, 2.92, 2.92]}, "widening_over_the_clean_boundary_A": -0.13, "grains'_slide_from_the_start_A": 0.13, "largest_change_in_a_distance_under_3.5_A_from_the_start_A": 0.81, "guest's_Bader_charge_e": 0.51}, "notes_on_the_results": {"doubts": ["From its start at the searched site the grains slid by 0.1 Å, and neighbours' distances changed by up to 0.8 Å. So the boundary has changed its form, and the added resistance includes that.", "In r²SCAN and PBEsol and LAK this cell or the clean one lacks the second, refined self-consistent run, so their difference is less sure."]}}], "the_boundary": {"about": "In r²SCAN, for the clean boundary in the periodic bicrystal. A bond joins unlike atoms within 2.88 Å. An atom is disturbed if its neighbours lie, as a root mean square, over a tenth of the shortest bond from their places in either grain.", "lattice_constants_A": [5.316, 5.316, 5.316], "energy_J_m2": 0.974, "excess_volume_A3_per_A2": 0.09, "repeat's_area_A2": 42.4, "the_boundary's_plane_is": "a glide plane", "disturbed_atoms_per_nm2": 51.9, "net_bonds_missing_per_nm2": 9.4, "shortest_distances_A": {"bicrystal": {"Co–Co": 2.78, "Co–Si": 2.17, "Si–Si": 2.36}, "bulk": {"Co–Co": 3.76, "Co–Si": 2.3, "Si–Si": 2.66}}}, "structure_at_2.36_guests_per_nm2": {"guest's_place_among_the_atoms_between_counted_from_0": 35, "repeat_in_the_plane_A": [[3.7587, 0.0, 0.0], [0.0, 11.276, 0.0]], "lower_crystal": {"fills_the_heights_below_A": 2.92, "vectors_A": [[-3.7587, 0.0, 0.0], [0.0, -11.276, 0.0], [1.8793, 3.1322, 0.8859]], "atoms_A": [["Co", 0.928, 1.896, -0.402], ["Si", 0.928, 1.27, 1.813], ["Si", 0.928, 0.017, 6.242]]}, "atoms_between_A": [["Co", 0.928, 3.15, 3.141], ["Si", 2.807, 1.9, 3.58], ["Si", 0.928, 7.529, 3.592], ["Co", 2.807, 6.276, 4.035], ["Si", 0.928, 5.021, 4.489], ["Si", 2.807, 10.674, 4.472], ["Co", 0.927, 9.421, 4.895], ["Si", 2.807, 8.16, 5.355], ["Si", 0.928, 2.533, 5.359], ["Co", 2.807, 1.286, 5.796], ["Si", 0.928, 0.033, 6.218], ["Si", 2.807, 5.653, 6.25], ["Co", 0.928, 4.388, 6.723], ["Si", 0.927, 8.788, 7.087], ["Si", 2.807, 3.124, 7.175], ["Co", 2.807, 7.55, 7.587], ["Si", 2.807, 0.661, 8.006], ["Si", 0.927, 6.273, 8.011], ["Co", 0.927, 10.668, 8.406], ["Si", 2.807, 9.438, 8.886], ["Si", 0.928, 3.75, 8.915], ["Co", 2.807, 2.47, 9.459], ["Si", 2.807, 6.979, 9.733], ["Si", 0.928, 1.216, 9.863], ["Co", 0.928, 5.708, 10.281], ["Si", 2.807, 4.416, 10.444], ["Si", 0.927, 10.056, 10.537], ["Co", 2.807, 8.973, 11.271], ["Si", 0.927, 7.682, 11.27], ["Si", 2.807, 1.826, 11.677], ["Co", 0.927, 0.376, 12.052], ["Si", 2.806, 5.122, 12.639], ["Co", 0.927, 6.337, 13.009], ["Si", 2.807, 10.891, 13.222], ["Si", 2.806, 7.476, 13.299], ["W", 0.927, 9.185, 13.367], ["Si", 0.927, 2.119, 13.458], ["Co", 2.807, 3.227, 13.736], ["Si", 0.927, 4.47, 14.277], ["Co", 0.927, 0.185, 14.58], ["Si", 2.807, 1.409, 15.177], ["Si", 0.927, 6.977, 15.172], ["Co", 2.807, 8.278, 15.411], ["Si", 0.927, 9.577, 15.946], ["Si", 2.806, 3.891, 15.994], ["Co", 0.927, 5.133, 16.463], ["Si", 0.927, 0.77, 16.832], ["Si", 2.806, 6.433, 16.856], ["Co", 2.807, 2.023, 17.331], ["Si", 2.807, 8.914, 17.665], ["Si", 0.927, 3.266, 17.787], ["Co", 0.927, 10.163, 18.15], ["Si", 2.807, 0.138, 18.634], ["Si", 0.927, 5.793, 18.651], ["Co", 2.807, 7.068, 19.053], ["Si", 0.927, 8.304, 19.507], ["Si", 2.806, 2.657, 19.539], ["Co", 0.927, 3.917, 19.982], ["Si", 2.806, 5.178, 20.394], ["Si", 0.927, 10.791, 20.384], ["Co", 2.807, 0.761, 20.842], ["Si", 0.927, 2.019, 21.287], ["Si", 2.806, 7.667, 21.284], ["Co", 0.927, 8.918, 21.728]], "upper_crystal": {"fills_the_heights_above_A": 21.953, "vectors_A": [[3.7587, 0.0, 0.0], [0.0, 11.276, 0.0], [-1.8793, -3.1322, 0.8859]], "atoms_A": [["Co", 2.806, 9.544, 11.986], ["Si", 2.806, 10.17, 14.201], ["Si", 2.806, 11.423, 18.631]]}}, "run_times": ["r²SCAN relaxation between two leads, in our DFT code (112 atoms): 14 s on one H200.", "r²SCAN relaxation of a bicrystal and its third vector, in our DFT code, 4 runs (84 to 252 atoms): 21 to 337 s each on 32 vCPUs (AMD EPYC, Intel Xeon).", "r²SCAN relaxation between two leads, in our DFT code, 2 runs (112 to 336 atoms): 182 to 765 s each on 32 vCPUs (Intel Xeon).", "r²SCAN transmission in our DFT code (498 atoms): 619 s on one H100.", "PBEsol transmission in our DFT code (498 atoms): 451 s on one H100.", "LAK transmission in our DFT code (498 atoms): 2,406 s on one H100.", "r²SCAN transmission in our DFT code, 2 runs (166 atoms): 601 to 1,600 s each on 32 vCPUs (AMD EPYC, Intel Xeon).", "PBEsol transmission in our DFT code, 2 runs (166 atoms): 868 to 1,096 s each on 32 vCPUs (AMD EPYC, AMD EPYC 9755).", "LAK transmission in our DFT code, 2 runs (166 atoms): 1,229 to 1,708 s each on 32 vCPUs (AMD EPYC, AMD EPYC 9755)."]}